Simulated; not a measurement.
{"formula": "PtSi", "space_group": "Pnma", "property": "a calculation that gave no result", "of": {"calculation": "a search for hops in a learned potential", "settings": {"ion": "Pt", "by": "interstitial"}}, "method": {"name": "a search for hops in a learned potential, for the crystal as relaxed in r²SCAN", "program": "UPET 0.3.1, and the DFT code"}, "structure": {"cell": {"a": 5.614, "b": 3.609, "c": 5.955}, "sites": [["Pt", "4c", 0.0065, 0.25, 0.194], ["Si", "4c", 0.3219, 0.25, 0.9176]], "relaxed_in": "r²SCAN", "starting_structure": "a measured one from the Crystallography Open Database"}, "ground_state": {"method": "r²SCAN", "program": "dft", "energy_above_hull_meV_per_atom": 0, "magnetic_order": "none"}, "notes_on_the_results": {"notes": ["No barrier is given for interstitial Pt, since the search in the learned potential failed to reach the saddle of a hop that may decide the barrier, and a second search, in PET-OMat, gave no sound path either. So DFT had no sound path to calculate. The search ran in the learned potential PET-MAD, in a supercell of 64 atoms that repeats every 10.9 Å, with the crystal's lattice held. The interstitial and its saddles were then relaxed again in a cell of 256 atoms (16.4 Å), whose energies are given. In PET-MAD the perfect supercell is slightly unstable: relaxed from small random shifts, its atoms end up to 0.14 Å from their sites, and its energy falls by 1.3 meV per atom, or 0.09 eV in all. The hops are those of the distorted supercell, with one of each kind standing for the rest. The interstitial is at (0.17, 0.25, 0.58), with 4 Si at 2.29 to 2.33 Å and 6 Pt at 2.70 to 2.81 Å. Energies are counted from the interstitial's lowest form. The lowest hops are one in which 2 atoms move together, by 2.47 and 2.45 Å, with its saddle at 1.89 eV; one of 3.61 Å along b, at 1.90 eV; one in which 2 atoms move together, by 2.50 and 2.49 Å, at 1.92 eV; one in which 2 atoms move together, by 2.64 and 2.45 Å, at 1.99 eV; one in which 2 atoms move together, by 2.49 and 2.45 Å, at 2.05 eV. Of 21 candidate hops, 12 were followed to a saddle, and 3 of those proved to be several hops in a row. As the potential relaxes them, without DFT, the hops that it followed to a saddle cross the crystal along b at 1.89 eV, which is at best an upper limit. That figure doesn't count as a value. Halfway along, and roughly relaxed by the potential in the smaller cell, one hop whose saddle wasn't reached lies at 0.38 eV. The search broke down there, so that is no result. Every barrier, place, length and energy here, but the perfect crystal's, comes from structures that the learned potential relaxed and DFT didn't. Fixed settings of the search for hops, unless a run says otherwise: BFGS relaxes the defect's forms to 0.015 eV/Å or for 150 steps, whichever comes first. A band starts with 5 to 9 images between its ends, and has springs of 1 eV/Å² and the improved tangent. FIRE moves it to 0.3 eV/Å or for 25 steps, and then, with its top image climbing and looser limits for the others, to 0.04 eV/Å or for 80 steps. A band that passes a resting place is split there. A top image that hasn't settled is then moved on its own, by BFGS. A hop is given up if its ends relax to other places, if over 0.12 eV/Å is left on its top image, or if an atom jumps over 2.2 Å between images. In a larger cell BFGS relaxes each form and saddle to 0.01 eV/Å or for 110 steps, with a saddle kept from moving along its band. Any band still running 120 minutes into the search is stopped, and so is any relaxation at 180 minutes. Within one search, any second potential only recalculates the energies, with no atom moved, and its figures aren't given here.", "In hindsight, the atoms don't move in step in the hops whose moves are 2.47 and 2.45 Å; and 2.49 and 2.45 Å, though they're said to move together. At the top of each path, at least one of them has under a third of the fastest one's pace, for the length of its move."]}, "run_times": {"this_calculation": ["The learned potential PET-MAD, relaxations and nudged elastic bands for an interstitial's hops (65 atoms, at least 12 paths, minima and saddles relaxed again with 257 atoms): 29 min on 16 vCPUs (AMD EPYC).", "The learned potential PET-OMat, relaxations and nudged elastic bands for an interstitial's hops (65 atoms, at least 11 paths, minima and saddles relaxed again with 257 atoms): 30 min on 16 vCPUs (AMD EPYC).", "Together these used 16 vCPU-hours."]}}